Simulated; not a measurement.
{"series": "Decomposition of RhCp(L) in the gas", "what_changes": "the ligand L", "about": "These values are gathered from the members' own records, and the series may have further members that aren't given here. A pair of members is compared in the methods that have both. The methods disagree on it if two put it in opposite orders, each by more than any stated margin, and it's otherwise too close to tell if one is within that margin. Signs are counted likewise. A percentage is null where the mean size is within the margin. Agreement between methods doesn't show that they're right.", "quantities": [{"quantity": "log10 of the forward rate per second of the first step of decomposition, or of a ceiling on it, at 300 °C", "methods_and_checks": ["Single points in Gaussian bases in the DFT code, on PBE0-D3(BJ) structures, for the single steps that a search with the learned potential OrbMol-v2 found likeliest. Saddles have transition-state theory's rates, and bonds that break without one a ceiling, from rejoining at every collision. The rates are for 10 Pa of the vapour in 100 Pa of N2, and are forward ones alone, so less is lost where the products rejoin. Surfaces, chains and routes of several steps aren't counted, and can be far faster. Against 5 measured rates of silanes' and aluminium alkyls' eliminations at high pressure, the rates were off by a mean factor of 18.1 in ωB97M-V, 19.8 in PBE0-D3(BJ) and 86.0 in r²SCAN-D4. As free-energy barriers, in ωB97M-V, 8 differences between them of over 0.2 eV (0.68 on average) were 29% off, and 100% had the right sign. So ωB97M-V missed our pass mark (tenfold, with differences under 50% off and 85% right in sign). No transition metal's rate was checked, nor the slowing at low pressure."], "members": [{"member": "Rh(CH2CHCHCH2)Cp", "note": "In ωB97M-V at 300 °C the fastest is Rh(CH2CHCHCH2)Cp → RhCp + CH2CHCHCH2, which has only a ceiling. It's for single molecules, with no oligomer counted. Its own record has doubts.", "ωB97M-V": -7.4, "PBE0-D3(BJ)": -9.2, "r²SCAN-D4": -11.2, "ωB97M(2)": -13.0, "CCSD(T)": -11.7}, {"member": "Rh(cod)Cp", "note": "In ωB97M-V at 300 °C the fastest is Rh(cod)Cp → RhCp + cod, which has only a ceiling. It's for single molecules, with no oligomer counted. Its own record has doubts.", "ωB97M-V": -9.9, "PBE0-D3(BJ)": -11.9, "r²SCAN-D4": -14.0, "ωB97M(2)": -15.9, "CCSD(T)": -15.0}], "agreement": {"margin": 0.5, "all methods": {"on_each_member's_sign": {"agree": 2, "disagree": 0}, "on_each_pair's_order": {"agree": 1, "disagree": 0}}, "PBE0-D3(BJ) against ωB97M-V": {"on_each_member's_sign": {"agree": 2, "disagree": 0}, "on_each_pair's_order": {"agree": 1, "disagree": 0}, "mean_difference": -1.9, "mean_absolute_difference_as_percent_of_the_mean_size": 22.0, "mean_absolute_difference_in_changes_between_members_as_percent_of_their_mean_size": 8.0}, "r²SCAN-D4 against ωB97M-V": {"on_each_member's_sign": {"agree": 2, "disagree": 0}, "on_each_pair's_order": {"agree": 1, "disagree": 0}, "mean_difference": -3.95, "mean_absolute_difference_as_percent_of_the_mean_size": 45.7, "mean_absolute_difference_in_changes_between_members_as_percent_of_their_mean_size": 12.0}, "ωB97M(2) against ωB97M-V": {"on_each_member's_sign": {"agree": 2, "disagree": 0}, "on_each_pair's_order": {"agree": 1, "disagree": 0}, "mean_difference": -5.8, "mean_absolute_difference_as_percent_of_the_mean_size": 67.1, "mean_absolute_difference_in_changes_between_members_as_percent_of_their_mean_size": 16.0}, "CCSD(T) against ωB97M-V": {"on_each_member's_sign": {"agree": 2, "disagree": 0}, "on_each_pair's_order": {"agree": 1, "disagree": 0}, "mean_difference": -4.7, "mean_absolute_difference_as_percent_of_the_mean_size": 54.3, "mean_absolute_difference_in_changes_between_members_as_percent_of_their_mean_size": 32.0}}}]}